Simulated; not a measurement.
{"formula": "Ca2La4Ti5O18", "space_group": "R-3m", "property": "phonon spectrum", "method": {"name": "harmonic phonons by finite displacements in r²SCAN", "program": "Our DFT code for the forces and phonopy 4.13 for the interpolation, with our own scripts for the force constants and sums", "known_error": "In our tests of r²SCAN, 11 of 136 crystals with a measured structure had an imaginary mode, and in 7 crystals whose lowest mode was at 20i to 73i cm⁻¹, VASP's lay within 9 cm⁻¹ of it."}, "notes": ["The force constants are from frozen waves at 4 distinct wavevectors, on a superlattice that is at least 10 Å across.", "The LO–TO splitting is from Born charges and ε∞ found by perturbation theory in our DFT code with r²SCAN.", "The zone's boundary is listed only where a wave doubles the cell.", "The dispersion's lines are in the reciprocal axes of the conventional cell, and run from Γ up to the wave that doubles the primitive cell. A point with * is interpolated, which is least sure for the lowest branches, and can make a real mode imaginary. At ζ = 0 the longitudinal modes have their shift for that direction.", "A negative frequency is an imaginary one.", "Wavevectors q are in the reciprocal axes of the conventional cell.", "The remaining notes are on the crystal's structure and ground state.", "The gap in r²SCAN is typically 20 to 30% too narrow, by our tests."], "caution": "Some of these results are doubtful; see the notes after them.", "structure": {"cell": {"a": 5.491, "c": 39.697}, "sites": [["Ca", "6c", 0, 0, 0.3635], ["La", "6c", 0, 0, 0.0872], ["La", "6c", 0, 0, 0.1881], ["Ti", "3a", 0, 0, 0], ["Ti", "6c", 0, 0, 0.2775], ["Ti", "6c", 0, 0, 0.4498], ["O", "18h", 0.1606, 0.8394, 0.1379], ["O", "18h", 0.1665, 0.8335, 0.4169], ["O", "18h", 0.1656, 0.8344, 0.9718]], "relaxed_in": "r²SCAN", "starting_structure": "a calculated one from the Materials Project"}, "values": {"has_imaginary_modes": true, "most_imaginary_frequency_cm-1": -192, "most_imaginary_at": "Γ", "highest_frequency_cm-1": 873, "optical_frequencies_at_gamma_cm-1": [-192, -168, -168, -127, -115, -110, -110, -80, -80, 41, 41, 60, 60, 70, 70, 78, 95, 99, 99, 102, 102, 109, 109, 112, 115, 120, 129, 139, 141, 141, 184, 184, 189, 203, 207, 213, 213, 241, 245, 245, 259, 259, 297, 305, 305, 309, 309, 336, 336, 343, 379, 379, 393, 393, 402, 411, 411, 436, 436, 437, 437, 438, 460, 469, 480, 508, 554, 554, 557, 557, 567, 567, 575, 575, 576, 576, 580, 580, 594, 743, 805, 807, 836, 873], "frequencies_at_zone_boundary_cm-1": {"q = (0, 0, 3/2)": [-179, -172, -172, -169, -99, -99, -81, -81, -21, 18, 18, 48, 48, 54, 54, 77, 77, 81, 88, 90, 93, 93, 98, 100, 100, 112, 112, 112, 122, 139, 140, 140, 147, 170, 170, 199, 201, 211, 220, 220, 240, 240, 273, 273, 285, 286, 286, 324, 324, 334, 350, 350, 354, 354, 402, 402, 403, 412, 412, 433, 433, 438, 439, 439, 451, 464, 469, 484, 509, 554, 554, 558, 558, 568, 568, 572, 572, 578, 578, 580, 580, 743, 763, 802, 810, 850, 873], "q = (1/2, 0, 1/2)": [-165, -93, -31, -20, 49, 50, 54, 63, 65, 71, 73, 78, 84, 86, 87, 90, 95, 96, 103, 108, 117, 119, 121, 130, 132, 136, 150, 155, 158, 183, 192, 193, 203, 211, 223, 226, 234, 236, 248, 268, 271, 281, 284, 290, 295, 309, 309, 313, 318, 325, 331, 333, 336, 350, 353, 356, 366, 367, 387, 414, 430, 446, 456, 463, 469, 473, 500, 506, 518, 528, 536, 541, 548, 552, 557, 563, 564, 574, 581, 593, 688, 730, 776, 777, 806, 821, 850], "q = (0, 1/2, 1)": [-161, -115, 23, 26, 51, 54, 59, 70, 72, 74, 75, 80, 85, 86, 87, 89, 96, 100, 102, 104, 111, 116, 123, 124, 126, 130, 143, 167, 173, 187, 192, 194, 198, 202, 205, 219, 231, 254, 256, 272, 278, 278, 283, 295, 301, 301, 307, 313, 320, 321, 324, 327, 338, 342, 349, 360, 372, 376, 383, 411, 439, 445, 450, 458, 472, 473, 502, 507, 516, 532, 535, 543, 545, 546, 562, 563, 566, 573, 581, 593, 687, 732, 771, 779, 805, 823, 850]}, "dispersion_cm-1": {"(ζ, 0, 0)": {"ζ = 0": [-192, -168, -168, -127, -115, -110, -103, -80, 0, 0, 0, 41, 41, 45, 60, 70, 70, 78, 95, 99, 99, 101, 102, 109, 109, 112, 115, 120, 120, 129, 139, 141, 176, 184, 184, 189, 203, 207, 213, 237, 241, 245, 259, 259, 297, 305, 305, 306, 309, 336, 336, 343, 378, 379, 393, 393, 402, 411, 411, 424, 436, 436, 437, 438, 450, 460, 469, 480, 508, 554, 554, 557, 561, 567, 567, 575, 575, 576, 580, 580, 594, 743, 777, 805, 807, 836, 873], "ζ = 3/4*": [-171, -139, -115, -111, -81, -56, 41, 42, 44, 59, 66, 73, 79, 82, 86, 90, 90, 94, 95, 102, 108, 109, 112, 119, 122, 129, 135, 142, 145, 148, 168, 173, 182, 199, 207, 212, 213, 232, 234, 245, 250, 252, 268, 271, 283, 288, 289, 309, 313, 320, 330, 342, 353, 366, 371, 380, 382, 395, 399, 421, 434, 439, 442, 463, 464, 470, 485, 502, 512, 539, 544, 548, 551, 562, 565, 566, 568, 575, 578, 589, 645, 744, 778, 788, 809, 827, 864], "ζ = 3/2": [-161, -115, 23, 26, 51, 54, 59, 70, 72, 74, 75, 80, 85, 86, 87, 89, 96, 100, 102, 104, 111, 116, 123, 124, 126, 130, 143, 167, 173, 187, 192, 194, 198, 202, 205, 219, 231, 254, 256, 272, 278, 278, 283, 295, 301, 301, 307, 313, 320, 321, 324, 327, 338, 342, 349, 360, 372, 376, 383, 411, 439, 445, 450, 458, 472, 473, 502, 507, 516, 532, 535, 543, 545, 546, 562, 563, 566, 573, 581, 593, 687, 732, 771, 779, 805, 823, 850]}, "(ζ, ζ, 0)": {"ζ = 0": [-192, -168, -168, -127, -115, -110, -103, -80, 0, 0, 0, 41, 41, 45, 60, 70, 70, 78, 95, 99, 99, 101, 102, 109, 109, 112, 115, 120, 120, 129, 139, 141, 176, 184, 184, 189, 203, 207, 213, 237, 241, 245, 259, 259, 297, 305, 305, 306, 309, 336, 336, 343, 378, 379, 393, 393, 402, 411, 411, 424, 436, 436, 437, 438, 450, 460, 469, 480, 508, 554, 554, 557, 561, 567, 567, 575, 575, 576, 580, 580, 594, 743, 777, 805, 807, 836, 873], "ζ = 1/3*": [-112, -52, -48, -10, 43, 49, 66, 67, 68, 69, 74, 74, 85, 86, 91, 99, 103, 106, 109, 120, 122, 130, 133, 134, 149, 158, 166, 180, 187, 193, 196, 199, 202, 207, 212, 221, 242, 242, 253, 255, 263, 271, 278, 281, 295, 299, 302, 307, 320, 322, 332, 333, 359, 360, 371, 371, 386, 387, 390, 393, 401, 413, 442, 444, 454, 500, 510, 510, 518, 534, 534, 543, 550, 551, 556, 562, 567, 567, 587, 588, 716, 717, 772, 774, 810, 810, 842], "ζ = 1/2": [-161, -115, 23, 26, 51, 54, 59, 70, 72, 74, 75, 80, 85, 86, 87, 89, 96, 100, 102, 104, 111, 116, 123, 124, 126, 130, 143, 167, 173, 187, 192, 194, 198, 202, 205, 219, 231, 254, 256, 272, 278, 278, 283, 295, 301, 301, 307, 313, 320, 321, 324, 327, 338, 342, 349, 360, 372, 376, 383, 411, 439, 445, 450, 458, 472, 473, 502, 507, 516, 532, 535, 543, 545, 546, 562, 563, 566, 573, 581, 593, 687, 732, 771, 779, 805, 823, 850]}, "(0, 0, ζ)": {"ζ = 0": [-192, -168, -168, -127, -115, -110, -110, -80, -80, 0, 0, 0, 41, 41, 60, 60, 70, 70, 95, 99, 99, 102, 102, 109, 109, 112, 112, 120, 129, 138, 141, 141, 168, 184, 184, 189, 203, 207, 213, 213, 245, 245, 259, 259, 273, 305, 305, 309, 309, 336, 336, 343, 379, 379, 393, 393, 401, 411, 411, 436, 436, 437, 437, 438, 453, 460, 469, 488, 508, 554, 554, 557, 557, 567, 567, 575, 575, 576, 576, 580, 580, 743, 762, 805, 809, 849, 873], "ζ = 3/4*": [-188, -170, -170, -152, -104, -104, -81, -81, -77, 4, 4, 45, 46, 46, 56, 56, 74, 74, 95, 96, 96, 102, 102, 108, 109, 111, 111, 112, 126, 138, 140, 140, 156, 177, 177, 193, 205, 208, 217, 217, 242, 242, 265, 265, 279, 295, 295, 319, 319, 339, 340, 340, 369, 369, 399, 399, 402, 411, 411, 434, 434, 438, 438, 438, 452, 462, 470, 486, 509, 554, 554, 558, 558, 568, 568, 573, 573, 577, 577, 580, 580, 743, 763, 803, 810, 849, 873], "ζ = 3/2": [-179, -172, -172, -169, -99, -99, -81, -81, -21, 18, 18, 48, 48, 54, 54, 77, 77, 81, 88, 90, 93, 93, 98, 100, 100, 112, 112, 112, 122, 139, 140, 140, 147, 170, 170, 199, 201, 211, 220, 220, 240, 240, 273, 273, 285, 286, 286, 324, 324, 334, 350, 350, 354, 354, 402, 402, 403, 412, 412, 433, 433, 438, 439, 439, 451, 464, 469, 484, 509, 554, 554, 558, 558, 568, 568, 572, 572, 578, 578, 580, 580, 743, 763, 802, 810, 850, 873]}}, "density_of_states": {"bin_width_cm-1": 50, "percent_of_modes": [3, 13, 11, 6, 7, 7, 8, 6, 5, 4, 7, 9, 0, 1, 1, 2, 3, 1], "percent_imaginary": 5.4}, "mean_frequency_cm-1": null, "zero_point_energy_meV_per_atom": null, "vibrational_entropy_J_per_K_mol_atoms": null, "isochoric_heat_capacity_J_per_K_mol_atoms": null}, "ground_state": {"method": "r²SCAN", "program": "our DFT code", "energy_above_hull_meV_per_atom": 54, "magnetic_order": "none"}, "notes_on_the_results": {"notes": ["There are imaginary modes at 4 of the 4 wavevectors that were calculated. The lowest calculated mode is 192i cm⁻¹ at Γ. It has 100% of its kinetic energy on O, and moves the atoms mostly perpendicular to c. O moves furthest. So the crystal would distort at 0 K, unless zero-point motion prevents it. Heat can make such a structure stable, which harmonic phonons can't show.", "The optical frequencies at Γ are without the shift of the longitudinal modes, which takes none above the highest.", "The sums over the modes don't count as values, since they need every mode to be real. With every imaginary mode, which is 5.4% of all, taken as a real one of the same size, the sums over the zone give a mean frequency of 316 cm⁻¹, a zero-point energy of 58.9 meV per atom, and at 298 K an entropy of 24.6 and a heat capacity of 19.9 J/(K·mol of atoms). The lowest gap in the spectrum runs from 519 to 528 cm⁻¹."]}, "run_times": {"this_property": ["Our DFT code, r²SCAN single point, 91 runs: from 14 s (29 atoms, 128 k-points) to 2.5 min (58 atoms, 64 k-points) on 16 vCPUs, summing to 2.0 h.", "Our DFT code, r²SCAN DFPT permittivity and Born charges with their ground state (29 atoms, 50 k-points, further k-points of its own for the field's response): 41 s on 16 vCPUs (Intel Xeon).", "phonopy, phonon spectrum and thermal properties from given force constants (29 atoms): 22 s on 4 vCPUs (Intel Xeon).", "phonopy, phonon density of states from given force constants (29 atoms): 8 s on 4 vCPUs (Intel Xeon).", "phonopy, phonon dispersion from given force constants (29 atoms): 2 s on 4 vCPUs (Intel Xeon).", "Together these used 32 vCPU-hours."]}}